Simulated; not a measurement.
{"material": "amorphous AlNdO₃ on 4H-SiC", "family": "amorphous insulators on GaN and silicon carbide", "design": {"channel": "4H-SiC", "host": "Al", "guest": "Nd", "share": 0.5, "nitrogen": 0}, "what": "one cell of amorphous AlNdO₃", "formula": "Al21Nd21O63", "method": "Quenched from the melt with the learned potential PET-MAD, which also gave the vibrations, and relaxed with its cell in r²SCAN (our DFT code). The gap with vibrations is from one snapshot, so its difference from the gap at rest is noisy. A gap is at Γ. It passes over one filled level for every 20 anions, and up to as many empty ones that are spread over fewer than ten atoms. The optical permittivity is from r²SCAN in VASP.", "check_against_measurements": {"summary": "Barriers for holes were compared with 18 photoemission values from three groups, mostly of simple oxides on GaN. A change of insulator within one group's values was 0.63 eV off, against 1.03 eV for predicting no change, but among the metal oxides alone it was hardly better than predicting no change. Barriers for electrons failed the same check (1.6 eV off, no better than no change), and oxynitrides, the interface's own dipole and the other properties are unchecked.", "properties": {"barrier for holes": {"bar": "missed, with an error in a change of 0.63 eV, where 0.5 was allowed and predicting no change gives 1.03", "least_change_taken_as_resolved": "0.65 eV"}}, "failed": {"barrier for electrons": "an error in a change of 1.63 eV, against a bar of 0.50 and 1.60 for predicting no change"}}, "known_limit": "Against 12 measured cases on GaN and SiC, ten of this method's conduction edges were within about 0.8 eV, as often high as low. MgO's was about 3 eV too low, and that of an oxide of Al and Ti 1.5 eV too high. So a change in the barrier for electrons between insulators was no better than predicting none. Where our DFT code holds a lanthanide's 4f shell in the core, it uses pslibrary's PAW files with an added f projector. That projector was set by agreement with VASP, so a repeat in VASP isn't wholly independent.", "caveats": ["The learned potential treated Nd as La. DFT has Nd with its 4f shell in the core, so the edges leave out any 4f levels.", "By our own rule, a cell is partly crystallised if its cations' strongest Bragg peak is over half a perfect crystal's. Glassy ones have 0.15 to 0.4 of it, and some lie between.", "The hybrid's gaps of these glasses can miss those of real films by about 2 eV either way. Silica's is 9.9 eV against a measured 8.9 (Afanas'ev and Stesmans, 2000), and MgO's barriers on GaN are 2.3 eV for holes and 0.1 for electrons, against a measured 1.2 and 2.8 (Supardan and colleagues, 2019)."], "quench_ps": 13.8, "partly_crystallised": false, "density_g_cm3": 5.083, "optical_permittivity_zz": 3.401, "gap_ev": {"r2scan": 4.276, "hse06": 5.276, "dielectric_dependent_pbe0": 6.416, "dielectric_dependent_pbe0_with_vibrations": 6.156}, "cations": {"Al": {"anions_around": 4.048, "median_bond_angstrom": 1.767}, "Nd": {"anions_around": 6.714, "median_bond_angstrom": 2.443}}, "largest_force_left_ev_angstrom": 0.037, "structure_from_learned_potential": {"lattice_angstrom": [[11.577, 0.0, 0.0], [0.0, 11.577, 0.0], [0.0, 0.0, 11.577]], "sites_fractional": [["Al", 0.3932, 0.3051, 0.7135], ["O", 0.9797, 0.4889, 0.5153], ["O", 0.7485, 0.0151, 0.9605], ["Al", 0.0872, 0.5576, 0.8328], ["Nd", 0.9413, 0.5759, 0.1004], ["O", 0.6164, 0.6777, 0.5738], ["O", 0.7303, 0.9692, 0.3915], ["Nd", 0.0211, 0.6818, 0.5692], ["O", 0.2345, 0.5894, 0.5019], ["O", 0.5461, 0.6653, 0.8479], ["O", 0.955, 0.5924, 0.7641], ["O", 0.2317, 0.7938, 0.6264], ["O", 0.0777, 0.4152, 0.1707], ["O", 0.6372, 0.02, 0.7303], ["Nd", 0.165, 0.4354, 0.3573], ["Al", 0.6429, 0.1169, 0.9873], ["Nd", 0.9538, 0.2537, 0.0871], ["O", 0.9078, 0.2507, 0.8864], ["Al", 0.3377, 0.5648, 0.1831], ["Nd", 0.1975, 0.2001, 0.5573], ["O", 0.7635, 0.6011, 0.1987], ["Al", 0.972, 0.3475, 0.5757], ["Al", 0.516, 0.8042, 0.1676], ["Nd", 0.643, 0.6028, 0.0416], ["O", 0.9283, 0.8211, 0.9519], ["O", 0.6762, 0.5032, 0.7177], ["O", 0.6172, 0.1633, 0.1307], ["Nd", 0.8203, 0.4289, 0.8473], ["O", 0.4318, 0.9373, 0.1504], ["O", 0.7534, 0.791, 0.7705], ["O", 0.8189, 0.6177, 0.936], ["O", 0.9416, 0.9647, 0.2805], ["Al", 0.5052, 0.0555, 0.6565], ["Al", 0.1676, 0.4136, 0.0473], ["O", 0.5054, 0.0457, 0.9708], ["Nd", 0.7595, 0.5165, 0.5375], ["O", 0.8565, 0.2412, 0.2478], ["O", 0.5488, 0.99, 0.5276], ["O", 0.1459, 0.8622, 0.1655], ["Nd", 0.7187, 0.8646, 0.5812], ["Al", 0.4921, 0.0874, 0.1721], ["O", 0.37, 0.788, 0.4051], ["Al", 0.2976, 0.5239, 0.6244], ["Al", 0.8899, 0.9684, 0.954], ["Nd", 0.5056, 0.6395, 0.3962], ["Nd", 0.3507, 0.6193, 0.8751], ["O", 0.1378, 0.9985, 0.7181], ["Al", 0.2669, 0.9391, 0.6518], ["O", 0.1518, 0.0929, 0.2179], ["O", 0.4837, 0.2074, 0.6344], ["Nd", 0.4675, 0.3074, 0.4279], ["Nd", 0.3017, 0.9669, 0.3366], ["Al", 0.6072, 0.0578, 0.4075], ["Al", 0.989, 0.9566, 0.6991], ["O", 0.2489, 0.0355, 0.9955], ["O", 0.5933, 0.7843, 0.2957], ["O", 0.8422, 0.7227, 0.4838], ["O", 0.1359, 0.7859, 0.4049], ["O", 0.3402, 0.3826, 0.589], ["O", 0.5632, 0.4274, 0.1004], ["O", 0.2629, 0.0142, 0.5173], ["O", 0.2033, 0.6209, 0.2273], ["O", 0.1808, 0.2624, 0.0269], ["O", 0.2744, 0.2738, 0.3897], ["O", 0.376, 0.4843, 0.3078], ["O", 0.617, 0.8051, 0.0562], ["O", 0.1458, 0.6682, 0.9214], ["O", 0.0239, 0.2606, 0.4605], ["Nd", 0.5927, 0.8671, 0.8656], ["O", 0.3978, 0.97, 0.7202], ["O", 0.3766, 0.1783, 0.1386], ["Nd", 0.1065, 0.1859, 0.8396], ["Nd", 0.7841, 0.1557, 0.7488], ["O", 0.9949, 0.0292, 0.0476], ["O", 0.8924, 0.0128, 0.5965], ["Nd", 0.4628, 0.3104, 0.9901], ["O", 0.8306, 0.3341, 0.6317], ["O", 0.9771, 0.7038, 0.2421], ["O", 0.4208, 0.5962, 0.6687], ["O", 0.304, 0.4815, 0.0544], ["O", 0.0628, 0.2973, 0.6848], ["O", 0.2021, 0.5387, 0.739], ["O", 0.0666, 0.4487, 0.9375], ["Al", 0.2358, 0.144, 0.1035], ["Al", 0.5687, 0.6098, 0.7055], ["O", 0.6158, 0.4573, 0.4096], ["O", 0.9405, 0.0287, 0.8232], ["Nd", 0.1371, 0.8594, 0.9328], ["O", 0.2785, 0.2174, 0.7546], ["Al", 0.12, 0.7429, 0.259], ["O", 0.443, 0.6693, 0.1518], ["Al", 0.0514, 0.9827, 0.1824], ["Al", 0.381, 0.9616, 0.9996], ["Nd", 0.8763, 0.1157, 0.3994], ["Al", 0.8793, 0.727, 0.8318], ["O", 0.4244, 0.4033, 0.8247], ["O", 0.9824, 0.8085, 0.7254], ["O", 0.6494, 0.2368, 0.8963], ["O", 0.3551, 0.829, 0.9343], ["Al", 0.2557, 0.741, 0.4876], ["O", 0.825, 0.4051, 0.0637], ["O", 0.6592, 0.2015, 0.405], ["Nd", 0.8052, 0.7976, 0.2896], ["Nd", 0.6993, 0.3552, 0.2312], ["O", 0.4816, 0.0776, 0.3225]]}, "structure_after_r2scan": {"lattice_angstrom": [[11.323, -0.206, -0.355], [-0.206, 11.247, 0.444], [-0.355, 0.444, 11.841]], "sites_fractional": [["Al", 0.3903, 0.3178, 0.7379], ["O", 0.9731, 0.4911, 0.5385], ["O", 0.7396, 0.0247, 0.9136], ["Al", 0.0705, 0.5403, 0.8344], ["Nd", 0.957, 0.5812, 0.0955], ["O", 0.6113, 0.6869, 0.5766], ["O", 0.7301, 0.0368, 0.4412], ["Nd", 0.0332, 0.6745, 0.5954], ["O", 0.2187, 0.5979, 0.4963], ["O", 0.543, 0.6695, 0.8456], ["O", 0.934, 0.5766, 0.7608], ["O", 0.2168, 0.7934, 0.6108], ["O", 0.0814, 0.4148, 0.1628], ["O", 0.6438, 0.0256, 0.6814], ["Nd", 0.1611, 0.4438, 0.3543], ["Al", 0.6317, 0.1174, 0.9566], ["Nd", 0.9452, 0.2481, 0.0969], ["O", 0.8939, 0.2435, 0.8901], ["Al", 0.3558, 0.5594, 0.1857], ["Nd", 0.1976, 0.2086, 0.5784], ["O", 0.7845, 0.6044, 0.187], ["Al", 0.9588, 0.3377, 0.5693], ["Al", 0.5395, 0.8099, 0.1531], ["Nd", 0.6511, 0.6208, 0.0315], ["O", 0.9122, 0.8157, 0.9559], ["O", 0.6538, 0.4962, 0.7244], ["O", 0.6164, 0.1412, 0.0985], ["Nd", 0.7807, 0.4092, 0.8714], ["O", 0.4375, 0.9269, 0.1194], ["O", 0.7511, 0.7982, 0.7615], ["O", 0.8169, 0.6073, 0.9329], ["O", 0.9395, 0.9392, 0.2887], ["Al", 0.5024, 0.0831, 0.6399], ["Al", 0.1745, 0.3996, 0.051], ["O", 0.4944, 0.0419, 0.9198], ["Nd", 0.7622, 0.5249, 0.5677], ["O", 0.8575, 0.2335, 0.2618], ["O", 0.4849, 0.1026, 0.4906], ["O", 0.0923, 0.8258, 0.1357], ["Nd", 0.7309, 0.8693, 0.5758], ["Al", 0.5032, 0.065, 0.1652], ["O", 0.3998, 0.8064, 0.4391], ["Al", 0.2801, 0.5351, 0.6276], ["Al", 0.8799, 0.968, 0.9522], ["Nd", 0.5188, 0.6581, 0.3885], ["Nd", 0.343, 0.6128, 0.8723], ["O", 0.1582, 0.9827, 0.7408], ["Al", 0.2661, 0.9341, 0.654], ["O", 0.1645, 0.0493, 0.222], ["O", 0.4828, 0.2344, 0.6615], ["Nd", 0.4666, 0.3311, 0.4533], ["Nd", 0.3251, 0.9964, 0.368], ["Al", 0.5993, 0.1031, 0.3945], ["Al", 0.0069, 0.9508, 0.7138], ["O", 0.2395, 0.0246, 0.9915], ["O", 0.6304, 0.7888, 0.2805], ["O", 0.8509, 0.7266, 0.5008], ["O", 0.1772, 0.8177, 0.367], ["O", 0.322, 0.3926, 0.6087], ["O", 0.5804, 0.4399, 0.1071], ["O", 0.2376, 0.0262, 0.5277], ["O", 0.2236, 0.6202, 0.2184], ["O", 0.1692, 0.2421, 0.051], ["O", 0.2739, 0.2798, 0.4059], ["O", 0.389, 0.4929, 0.3246], ["O", 0.6207, 0.8187, 0.0328], ["O", 0.1201, 0.6411, 0.9365], ["O", 0.0298, 0.2766, 0.4583], ["Nd", 0.5814, 0.8787, 0.8354], ["O", 0.415, 0.9612, 0.6962], ["O", 0.3831, 0.1598, 0.1446], ["Nd", 0.1043, 0.1911, 0.8598], ["Nd", 0.8138, 0.1474, 0.7275], ["O", 0.9654, 0.0337, 0.0625], ["O", 0.9116, 0.0048, 0.6037], ["Nd", 0.4733, 0.3125, 0.0154], ["O", 0.8086, 0.3159, 0.6016], ["O", 0.006, 0.6425, 0.285], ["O", 0.4041, 0.6112, 0.6783], ["O", 0.3159, 0.4715, 0.0656], ["O", 0.0259, 0.2462, 0.6814], ["O", 0.1793, 0.5554, 0.7329], ["O", 0.0881, 0.4094, 0.9207], ["Al", 0.239, 0.1153, 0.1077], ["Al", 0.559, 0.6163, 0.7072], ["O", 0.6426, 0.4913, 0.4139], ["O", 0.963, 0.0206, 0.8331], ["Nd", 0.1247, 0.8441, 0.9335], ["O", 0.2713, 0.2217, 0.7709], ["Al", 0.1341, 0.7298, 0.2558], ["O", 0.4665, 0.6677, 0.1567], ["Al", 0.0396, 0.9585, 0.1823], ["Al", 0.3764, 0.9558, 0.9756], ["Nd", 0.914, 0.098, 0.4004], ["Al", 0.8718, 0.7228, 0.8334], ["O", 0.4099, 0.4138, 0.8487], ["O", 0.9955, 0.7971, 0.7509], ["O", 0.6302, 0.2638, 0.8969], ["O", 0.3373, 0.8214, 0.9142], ["Al", 0.2642, 0.752, 0.4812], ["O", 0.8339, 0.4076, 0.0686], ["O", 0.5981, 0.2517, 0.3416], ["Nd", 0.8363, 0.7553, 0.3055], ["Nd", 0.7207, 0.3889, 0.2491], ["O", 0.5191, 0.0141, 0.3033]]}, "run_times": ["r²SCAN and HSE06 on the channel's crystal in our DFT code (8 atoms): 8 s on 16 vCPUs (Intel Xeon).", "melt, quench and vibrations of the glass with PET-MAD, 6 runs (105 atoms): 1,451 to 5,442 s each on 4 vCPUs (AMD EPYC, Intel Xeon).", "r²SCAN relaxation of the glass in our DFT code, 6 runs (105 atoms): 212 to 627 s each on 16 vCPUs (AMD EPYC, Intel Xeon).", "levels of the glass in our DFT code, once with HSE06 and twice with dielectric-dependent PBE0, 6 runs (105 atoms): 181 to 451 s each on 16 vCPUs (AMD EPYC).", "melt and quench of the insulator on the channel with PET-MAD, 10 runs (280 atoms): 834 to 1,718 s each on 16 vCPUs (AMD EPYC).", "r²SCAN relaxation of the stack in our DFT code, 10 runs (376 atoms): 220 to 692 s each on 16 vCPUs (AMD EPYC, Intel Xeon)."]}